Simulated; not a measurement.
{"formula": "Ca2LaAg", "space_group": "Cmcm", "property": "magnetic ground state among collinear orders", "method": {"name": "r²SCAN", "program": "dft", "known_error": "On metals with no moment on V to Ni or in an f shell in our tests, it told rightly whether a magnet has a net moment or is an antiferromagnet in 4 of 7, gave moments to 7 of 18 that have no magnetic order, and made weak magnets' moments several times too large. Its competing phases and elements may have used any of our builds. Put on one zero, their energies agreed within 0.13 meV per atom in nine of ten, but about one magnetic run in fifty ended in another state."}, "notes": ["The moments are spins alone, and a site's is that within a sphere whose radius is about 0.4 of its atom's shortest bond."], "caution": "Some of these results are doubtful; see the notes after them.", "values": {"magnetic_order": "antiferromagnetic", "kind_of_order_is_decided_in_this_method": true, "net_moment_μB_per_formula_unit": 0.0, "site_moments_μB": {"Ca": [0.03, -0.03, 0.02, -0.02], "La": [0.1, -0.1], "Ag": [0.04, -0.04]}, "list_of_orders": [{"order": "the ground state's order (spins opposed in half of the La–La pairs at 5.50 Å and none at 6.92 Å)", "energy_meV_per_magnetic_atom": -2.1}, {"order": "an opposed order", "energy_meV_per_magnetic_atom": -2.1}, {"order": "parallel spins", "energy_meV_per_magnetic_atom": 0}]}, "structure": {"cell": {"a": 3.962, "b": 13.366, "c": 10.344}, "sites": [["Ca", "8f", 0, 0.1411, 0.0646], ["La", "4c", 0, 0.4355, 0.25], ["Ag", "4c", 0, 0.7532, 0.25]], "relaxed_in": "r²SCAN", "starting_structure": "a calculated one from the Alexandria database"}, "ground_state": {"method": "r²SCAN", "program": "dft", "energy_above_hull_meV_per_atom": null}, "notes_on_the_results": {"notes": ["By their coarse meshes of k-points, the list's energies can be several meV off.", "Spins are parallel out to 3.96 Å, and opposed in half of the La–La pairs at 5.45 Å and in half at 6.74 Å. Each spin is spread over several atoms or lies between them. The spin density's absolute value adds up to 1.39 μB per formula unit, and the moments within atomic spheres, without their signs, to 0.18. The state that counts as parallel spins has a net moment of 0.23 μB per formula unit, though part of that state's own spin density is opposed, so that its absolute value adds up to 1.11. DFT often gives a metal weak moments that the real one lacks, so this one's may not be real.", "This is the lowest state found from 18 collinear starts. The list's distances and energies, per La, are from rougher runs with fewer k-points, on the structure relaxed from parallel spins. With the two compared states relaxed and with the full k-points, this state lies 5.8 meV per La below parallel spins. Most of the moment lies outside the spheres of the atoms that count as magnetic, so these energies aren't couplings between those atoms' spins. The list leaves out the starts that lost their opposed spins, or that were compared only on other k-points, and some higher states.", "In its magnetic order, a distortion strains the crystal by up to 0.5% and shifts atoms by up to 0.02 Å, which is averaged out in the structure that is given."]}}